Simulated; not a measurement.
{"series": "Ag adatoms at steps of Hf", "what_changes": "the step", "about": "These values are gathered from the members' own records, and the series may have further members that aren't given here. A pair of members is compared in the methods that have both. The methods disagree on it if two put it in opposite orders, each by more than any stated margin, and it's otherwise too close to tell if one is within that margin. Signs are counted likewise. A percentage is null where the mean size is within the margin. Agreement between methods doesn't show that they're right.", "quantities": [{"quantity": "barrier for hopping along the step's foot, in eV", "methods_and_checks": ["Plane-wave PAW in the DFT code. Sites and paths were searched on a learned potential that was corrected to each member's first method, and were converged in every semilocal one, while any hybrid's values are single points. The steps lie only four to six rows apart, and wider terraces weren't tried. That, the slab's thinness and its k-mesh can each move a small value by a large part of itself. A barrier for hopping is the highest saddle on the lowest route that was found from the adatom's lowest site to a copy of it, less that site's energy. Against 5 measured barriers along steps, r²SCAN+rVV10's median error is 35% (0.27 eV), and against 10 measured Ehrlich–Schwoebel barriers it is 0.15 eV (120% of their mean size), with 0.68 eV the worst. PBEsol's are 39% and 136%, and RPBE's 30% and 98%. Always guessing the median measured value would err by 18% and 0.05 eV (44%), so both miss our marks. It was noticed afterwards that one measured descent probably counts from a trap at the step's brink. Counted so, r²SCAN+rVV10's median error falls to 0.10 eV (85%), which still misses. Real steps have kinks, at which descent can be easier."], "members": [{"member": "a B step (with a triangular microfacet) of Hf(0001)", "note": "Its own record lists a doubt.", "PBEsol": 0.291, "r²SCAN+rVV10": 0.363, "RPBE": 0.315}, {"member": "an A step (with a square microfacet) of Hf(0001)", "note": "Its own record lists a doubt.", "PBEsol": 0.311, "r²SCAN+rVV10": 0.311, "RPBE": 0.244}], "agreement": {"margin": 0.02, "all methods": {"on_each_member's_sign": {"agree": 2, "disagree": 0}, "on_each_pair's_order": {"agree": 0, "disagree": 0, "too_close_to_tell": 1}}, "r²SCAN+rVV10 against PBEsol": {"on_each_member's_sign": {"agree": 2, "disagree": 0}, "on_each_pair's_order": {"agree": 0, "disagree": 0, "too_close_to_tell": 1}, "mean_difference": 0.036, "mean_absolute_difference_as_percent_of_the_mean_size": 12.0, "mean_absolute_difference_in_changes_between_members_as_percent_of_their_mean_size": 360.0}, "RPBE against PBEsol": {"on_each_member's_sign": {"agree": 2, "disagree": 0}, "on_each_pair's_order": {"agree": 0, "disagree": 0, "too_close_to_tell": 1}, "mean_difference": -0.0215, "mean_absolute_difference_as_percent_of_the_mean_size": 15.1, "mean_absolute_difference_in_changes_between_members_as_percent_of_their_mean_size": 455.0}}}, {"quantity": "Ehrlich–Schwoebel barrier, by a hop, in eV", "methods_and_checks": ["Plane-wave PAW in the DFT code. Sites and paths were searched on a learned potential that was corrected to each member's first method, and were converged in every semilocal one, while any hybrid's values are single points. The steps lie only four to six rows apart, and wider terraces weren't tried. That, the slab's thinness and its k-mesh can each move a small value by a large part of itself. An Ehrlich–Schwoebel barrier is the descent's saddle less that of the terrace's hop. Against 5 measured barriers along steps, r²SCAN+rVV10's median error is 35% (0.27 eV), and against 10 measured Ehrlich–Schwoebel barriers it is 0.15 eV (120% of their mean size), with 0.68 eV the worst. PBEsol's are 39% and 136%, and RPBE's 30% and 98%. Always guessing the median measured value would err by 18% and 0.05 eV (44%), so both miss our marks. It was noticed afterwards that one measured descent probably counts from a trap at the step's brink. Counted so, r²SCAN+rVV10's median error falls to 0.10 eV (85%), which still misses. Real steps have kinks, at which descent can be easier."], "members": [{"member": "a B step (with a triangular microfacet) of Hf(0001)", "note": "Its own record lists a doubt.", "PBEsol": 0.674, "r²SCAN+rVV10": 0.645, "RPBE": 0.533}, {"member": "an A step (with a square microfacet) of Hf(0001)", "note": "Its own record lists a doubt.", "PBEsol": 0.599, "r²SCAN+rVV10": 0.538, "RPBE": 0.433}], "agreement": {"margin": 0.02, "all methods": {"on_each_member's_sign": {"agree": 2, "disagree": 0}, "on_each_pair's_order": {"agree": 1, "disagree": 0}}, "r²SCAN+rVV10 against PBEsol": {"on_each_member's_sign": {"agree": 2, "disagree": 0}, "on_each_pair's_order": {"agree": 1, "disagree": 0}, "mean_difference": -0.045, "mean_absolute_difference_as_percent_of_the_mean_size": 7.1, "mean_absolute_difference_in_changes_between_members_as_percent_of_their_mean_size": 42.7}, "RPBE against PBEsol": {"on_each_member's_sign": {"agree": 2, "disagree": 0}, "on_each_pair's_order": {"agree": 1, "disagree": 0}, "mean_difference": -0.153, "mean_absolute_difference_as_percent_of_the_mean_size": 24.1, "mean_absolute_difference_in_changes_between_members_as_percent_of_their_mean_size": 33.3}}}, {"quantity": "Ehrlich–Schwoebel barrier, by exchange, in eV", "methods_and_checks": ["Plane-wave PAW in the DFT code. Sites and paths were searched on a learned potential that was corrected to each member's first method, and were converged in every semilocal one, while any hybrid's values are single points. The steps lie only four to six rows apart, and wider terraces weren't tried. That, the slab's thinness and its k-mesh can each move a small value by a large part of itself. An Ehrlich–Schwoebel barrier is the descent's saddle less that of the terrace's hop. Against 5 measured barriers along steps, r²SCAN+rVV10's median error is 35% (0.27 eV), and against 10 measured Ehrlich–Schwoebel barriers it is 0.15 eV (120% of their mean size), with 0.68 eV the worst. PBEsol's are 39% and 136%, and RPBE's 30% and 98%. Always guessing the median measured value would err by 18% and 0.05 eV (44%), so both miss our marks. It was noticed afterwards that one measured descent probably counts from a trap at the step's brink. Counted so, r²SCAN+rVV10's median error falls to 0.10 eV (85%), which still misses. Real steps have kinks, at which descent can be easier."], "members": [{"member": "a B step (with a triangular microfacet) of Hf(0001)", "note": "Its own record lists a doubt.", "PBEsol": 0.648, "r²SCAN+rVV10": 0.724, "RPBE": 0.87}, {"member": "an A step (with a square microfacet) of Hf(0001)", "note": "Its own record lists a doubt.", "PBEsol": 0.985, "r²SCAN+rVV10": 1.101, "RPBE": 1.187}], "agreement": {"margin": 0.02, "all methods": {"on_each_member's_sign": {"agree": 2, "disagree": 0}, "on_each_pair's_order": {"agree": 1, "disagree": 0}}, "r²SCAN+rVV10 against PBEsol": {"on_each_member's_sign": {"agree": 2, "disagree": 0}, "on_each_pair's_order": {"agree": 1, "disagree": 0}, "mean_difference": 0.096, "mean_absolute_difference_as_percent_of_the_mean_size": 11.8, "mean_absolute_difference_in_changes_between_members_as_percent_of_their_mean_size": 11.9}, "RPBE against PBEsol": {"on_each_member's_sign": {"agree": 2, "disagree": 0}, "on_each_pair's_order": {"agree": 1, "disagree": 0}, "mean_difference": 0.212, "mean_absolute_difference_as_percent_of_the_mean_size": 26.0, "mean_absolute_difference_in_changes_between_members_as_percent_of_their_mean_size": 5.9}}}, {"quantity": "energy at the step's foot, from the terrace, in eV", "methods_and_checks": ["Plane-wave PAW in the DFT code. Sites and paths were searched on a learned potential that was corrected to each member's first method, and were converged in every semilocal one, while any hybrid's values are single points. The steps lie only four to six rows apart, and wider terraces weren't tried. That, the slab's thinness and its k-mesh can each move a small value by a large part of itself. It is negative where the step's foot binds the adatom more strongly than the terrace does. It wasn't checked against measurements."], "members": [{"member": "a B step (with a triangular microfacet) of Hf(0001)", "note": "Its own record lists a doubt.", "PBEsol": -0.302, "r²SCAN+rVV10": -0.335, "RPBE": -0.158}, {"member": "an A step (with a square microfacet) of Hf(0001)", "note": "Its own record lists a doubt.", "PBEsol": -0.386, "r²SCAN+rVV10": -0.452, "RPBE": -0.234}], "agreement": {"margin": 0.02, "all methods": {"on_each_member's_sign": {"agree": 2, "disagree": 0}, "on_each_pair's_order": {"agree": 1, "disagree": 0}}, "r²SCAN+rVV10 against PBEsol": {"on_each_member's_sign": {"agree": 2, "disagree": 0}, "on_each_pair's_order": {"agree": 1, "disagree": 0}, "mean_difference": -0.0495, "mean_absolute_difference_as_percent_of_the_mean_size": 14.4, "mean_absolute_difference_in_changes_between_members_as_percent_of_their_mean_size": 39.3}, "RPBE against PBEsol": {"on_each_member's_sign": {"agree": 2, "disagree": 0}, "on_each_pair's_order": {"agree": 1, "disagree": 0}, "mean_difference": 0.148, "mean_absolute_difference_as_percent_of_the_mean_size": 43.0, "mean_absolute_difference_in_changes_between_members_as_percent_of_their_mean_size": 9.5}}}, {"quantity": "adsorption energy at the step's foot, in eV", "methods_and_checks": ["Plane-wave PAW in the DFT code. Sites and paths were searched on a learned potential that was corrected to each member's first method, and were converged in every semilocal one, while any hybrid's values are single points. The steps lie only four to six rows apart, and wider terraces weren't tried. That, the slab's thinness and its k-mesh can each move a small value by a large part of itself. An adsorption energy is from the clean slab and the free atom, and is negative where the atom binds. Against 26 measured adsorption energies of metal atoms, nearly all on metals, r²SCAN+rVV10's median error is 26% (0.53 eV; always guessing the measured median gives 15%), and it binds too strongly in 21. That misses our mark of 10%."], "members": [{"member": "a B step (with a triangular microfacet) of Hf(0001)", "note": "Its own record lists a doubt.", "PBEsol": -3.626, "r²SCAN+rVV10": -3.678, "RPBE": -2.753}, {"member": "an A step (with a square microfacet) of Hf(0001)", "note": "Its own record lists a doubt.", "PBEsol": -3.744, "r²SCAN+rVV10": -3.81, "RPBE": -2.85}], "agreement": {"margin": 0.02, "all methods": {"on_each_member's_sign": {"agree": 2, "disagree": 0}, "on_each_pair's_order": {"agree": 1, "disagree": 0}}, "r²SCAN+rVV10 against PBEsol": {"on_each_member's_sign": {"agree": 2, "disagree": 0}, "on_each_pair's_order": {"agree": 1, "disagree": 0}, "mean_difference": -0.059, "mean_absolute_difference_as_percent_of_the_mean_size": 1.6, "mean_absolute_difference_in_changes_between_members_as_percent_of_their_mean_size": 11.9}, "RPBE against PBEsol": {"on_each_member's_sign": {"agree": 2, "disagree": 0}, "on_each_pair's_order": {"agree": 1, "disagree": 0}, "mean_difference": 0.883, "mean_absolute_difference_as_percent_of_the_mean_size": 24.0, "mean_absolute_difference_in_changes_between_members_as_percent_of_their_mean_size": 17.8}}}]}